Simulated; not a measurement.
{"formula": "Ca6Mg3Ag", "space_group": "P2_1/m", "property": "Bader charges", "method": {"name": "r²SCAN, with Bader's analysis of the density", "program": "our DFT code", "known_error": "In our tests on over 100 crystals, our DFT code's and VASP's mean charges of an element differed by 0.01 e in the median, and by about 0.3 e at most, in perchlorates, where our DFT code's match a calculation with all the electrons."}, "notes": ["Sites are numbered by element in the order of the structure's list, and are given only where an element's atoms differ by 0.05 e or more.", "A Bader charge is not an oxidation state: in a salt it's usually smaller, and in an alloy it also counts how the atoms share the space.", "Our own script averages the atoms' charges, and gives any maximum of the density on a bond between two like atoms of a non-metal or metalloid to those atoms.", "Electrons between the atoms, as in an electride, count as an atom's unless the density has a maximum there."], "values": {"mean_charges_e": {"Ca": 1.16, "Mg": -1.59, "Ag": -2.21}, "charges_of_unlike_sites_e": {"Ca1": 1.14, "Ca2": 1.23, "Ca3": 1.07, "Ca4": 1.15, "Ca5": 1.22, "Ca6": 1.17, "Mg1": -1.34, "Mg2": -1.97, "Mg3": -1.46}, "mean_basin_volumes_Å3": {"Ca": 19.6, "Mg": 51.5, "Ag": 50.9}}, "structure": {"cell": {"a": 9.534, "b": 5.671, "c": 12.849, "beta": 111.46}, "sites": [["Ca", "2e", 0.0048, 0.25, 0.4151], ["Ca", "2e", 0.2624, 0.25, -0.0012], ["Ca", "2e", 0.364, 0.25, 0.3469], ["Ca", "2e", 0.3808, 0.25, 0.6475], ["Ca", "2e", 0.6462, 0.25, 0.168], ["Ca", "2e", 0.8179, 0.25, 0.8477], ["Mg", "2e", 0.0738, 0.25, 0.7256], ["Mg", "2e", 0.7389, 0.25, 0.542], ["Mg", "2e", 0.9831, 0.25, 0.1404], ["Ag", "2e", 0.5339, 0.25, 0.9077]], "relaxed_in": "r²SCAN", "starting_structure": "a calculated one from the Alexandria database"}, "ground_state": {"method": "r²SCAN", "program": "our DFT code", "energy_above_hull_meV_per_atom": 53, "magnetic_order": "none"}, "run_times": {"this_property": ["Our DFT code, r²SCAN single point with Bader charges (20 atoms, 144 k-points): 18 s on 16 vCPUs (AMD EPYC)."]}}